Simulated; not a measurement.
{"formula": "Yb8Tl3", "space_group": "P-1", "property": "orbital make-up of the electronic states", "method": {"name": "r²SCAN, with Löwdin's projections of the states", "program": "our DFT code", "known_error": "In our tests on 61 crystals, our DFT code and VASP agreed within 0.05 eV on a centre and 1 point on a share nine times in ten, but another choice of orbitals often changes a share by 10 to 60% of itself, and typically moves a centre by 0.1 eV, or by 0.3 for an early metal's d and 0.7 for a metal's p."}, "notes": ["Our DFT code projects the states on free atoms' orbitals, made orthogonal by Löwdin's method, and our own script averages over energy, so counts and shares are approximate.", "A shell's centre is the mean energy of the middle 80% of its filled states, over all its element's atoms, and its marks are the means around their 10% and 90% points. Its count includes its share of the bonds, so a formally empty shell has one too.", "Energies are from the Fermi level, and states are counted down to −12 eV, or −17 for Yb 5d, Tl 6s and Tl 6p. A shell may have gaps between its marks, so its centre is a mean and needn't be a level. Weight in a distant band can pull a mark far out, and the centre too.", "Densities of states are of both spins, and are converged to about 5%, except beside narrow peaks and in dips. Those at the Fermi level are averaged over about 0.1 eV, so beside a steep edge they take in its tail.", "The rest of the states lies in shells that aren't named, such as most elements' outer s, or in no orbital, as between the atoms. Most metals' empty p shells aren't projected on, so their neighbours' counts and shares take in part of that weight.", "The d shell of Yb is wide enough to take in part of the neighbours' states, so its weight in the filled states and at the Fermi level can be too high.", "These states are calculated without spin–orbit coupling, which would split Tl 6p and Yb 4f.", "The remaining notes are on the crystal's structure and ground state.", "r²SCAN binds trivalent Yb too weakly, by about 0.6 eV for each Yb atom beyond its usual error, and divalent YbCl₂ by 0.4, in our tests against measurement. It also puts Yb's filled 4f levels too high, which narrows the gap of a compound of divalent Yb or closes it."], "caution": "The crystal's structure or ground state is in some doubt; see the notes after the results.", "structure": {"cell": {"a": 9.307, "b": 9.347, "c": 9.462, "alpha": 98.95, "beta": 101.22, "gamma": 119.66}, "sites": [["Yb", "2i", 0.0353, 0.7032, 0.1476], ["Yb", "2i", 0.0312, 0.7006, 0.7909], ["Yb", "2i", 0.1706, 0.1184, 0.386], ["Yb", "2i", 0.2016, 0.4945, 0.6158], ["Yb", "2i", 0.2687, 0.1552, 0.7934], ["Yb", "2i", 0.3798, 0.3988, 0.1441], ["Yb", "2i", 0.4188, 0.7673, 0.3916], ["Yb", "2i", 0.4624, 0.0619, 0.173], ["Tl", "1a", 0, 0, 0], ["Tl", "1h", 0.5, 0.5, 0.5], ["Tl", "2i", 0.1764, 0.8378, 0.5273], ["Tl", "2i", 0.3274, 0.6627, 0.9999]], "relaxed_in": "r²SCAN", "starting_structure": "a calculated one from the Materials Project"}, "values": {"filled_shells": {"Yb 5d": {"electrons_per_atom": 1.5, "centre_eV": -2.12, "lower_mark_eV": -7.0, "upper_mark_eV": -0.3}, "Yb 4f": {"electrons_per_atom": 13.8, "centre_eV": -0.32, "lower_mark_eV": -0.4, "upper_mark_eV": -0.2}, "Tl 6s": {"electrons_per_atom": 1.1, "centre_eV": -7.06, "lower_mark_eV": -7.6, "upper_mark_eV": -5.3}, "Tl 6p": {"electrons_per_atom": 2.4, "centre_eV": -1.71, "lower_mark_eV": -3.2, "upper_mark_eV": -0.6}}, "states_at_the_fermi_level_per_eV_per_atom": 0.86, "mean_states_per_eV_per_atom_in_ranges_from_the_fermi_level": {"−1.5 to 0 eV": 7.35, "−0.3 to 0 eV": 14.3, "0 to 0.3 eV": 0.71, "0 to 1.5 eV": 0.93}, "shares_at_the_fermi_level_percent": {"Yb 4f": 51, "Yb 5d": 33, "Tl 6p": 10, "the rest": 6}, "states_at_the_fermi_level_per_eV_per_atom_of_its_element": {"Yb 5d": 0.39, "Yb 4f": 0.6, "Tl 6s": 0.011, "Tl 6p": 0.32}}, "ground_state": {"method": "r²SCAN", "program": "our DFT code", "energy_above_hull_meV_per_atom": 20, "magnetic_order": "none"}, "notes_on_the_results": {"notes": ["Within 1.5 eV of the Fermi level the density of states, per eV and atom and averaged over about 0.1 eV, is highest (41.53) at −0.30 eV. It stays above half of that from −0.42 to −0.23 eV. Within 1.5 eV of the Fermi level it is lowest (0.29) at −0.70 eV.", "The remaining notes are on the crystal's structure and ground state.", "Spin–orbit coupling takes the ground state's density of states at the Fermi level from 0.86 to 4.27 per eV per atom. So large a change may come from a sharp peak, and is then unreliable."]}, "run_times": {"this_property": ["Our DFT code, r²SCAN single point with density of states (22 atoms, 100 k-points, 648-point k-mesh for the density of states): 16 min on 16 vCPUs (Intel Xeon)."]}}